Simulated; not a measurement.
{"formula": "AgInTe2", "space_group": "I-42d", "property": "relaxed structure and ground state", "method": {"name": "r²SCAN+D3", "program": "dft", "in_general": "The crystal is relaxed with density functional theory in a plane-wave PAW code, using r²SCAN+D3, with spin. That is r²SCAN, a meta-GGA functional, with the D3(BJ) correction for dispersion forces. DFT starts from a learned potential's guess (PET-MAD or PET-OMat) where that lies near the starting structure, and from the starting structure too where the guess goes far. A few collinear magnetic orders are tried wherever a moment survives, and the relaxation keeps the starting symmetry unless such an order lowers it. All this is at 0 K, for perfectly ordered crystals, without zero-point energy, spin–orbit coupling or a Hubbard U. D3 adds an attraction between pairs of atoms, whose strength goes by their elements and their numbers of neighbours. It is used with Becke–Johnson damping and without its three-body term. D4 has one, but its pair terms differ too, since they depend on charges and have other fitted numbers. In the binding between layers, chains or molecules, that difference outweighed the triples in about half of 38 crystals that we compared. For some elements the pairs' strength can change abruptly with the number of neighbours, which put steps of up to 75 meV per atom in the energies of their measured crystals as we scaled the cells. Such steps turned up with Cr, Mn, Fe, Co, Ni, Ge, Mo, Tc, Ru, Pd, In, Sn, W, Re, Tl and Pb, though seldom with some of them.", "caveats": ["Spin–orbit coupling, which is left out, may narrow or close this gap. In our tests on 257 tellurides, pooled over methods from PBE and r²SCAN to hybrids and G₀W₀, it took 0.2 eV off the gap in the median, and up to 0.6."]}, "notes": ["The dispersion term of r²SCAN+D3 can change abruptly with an atom's number of neighbours. As we scaled measured crystals' cells, this put steps of up to 5 meV per atom in the energies of some with In. We didn't check this crystal or its elements' references for such a step. One could make its cell and energy wrong."], "values": {"volume_Å3_per_atom": 33.47, "density_g_per_cm3": 5.93, "formation_energy_eV_per_atom": -0.335, "band_gap_eV": 0.59, "least_direct_gap_eV": 0.59, "magnetic_order": "none"}, "structure": {"cell": {"a": 6.484, "c": 12.741}, "sites": [["Ag", "4a", 0, 0, 0], ["In", "4b", 0, 0, 0.5], ["Te", "8d", 0.2464, 0.25, 0.125]], "relaxed_in": "r²SCAN+D3", "starting_structure": "a measured one from the Crystallography Open Database", "before_relaxation": {"space_group": "I-42d", "cell": {"a": 6.467, "c": 12.633}, "sites": [["Ag", "4a", 0, 0, 0], ["In", "4b", 0, 0, 0.5], ["Te", "8d", 0.2618, 0.25, 0.125]]}}, "measured": ["Measured at an unlisted temperature: a = 6.467 Å and c = 12.633 Å (Kasiviswanathan et al., Journal of Materials Science Letters, 1986; COD 1509412). The relaxed volume is 1.4% larger. In the measured cell, the relaxed fractional coordinates put every atom within 0.10 Å of its measured place."], "notes_on_the_results": {"notes": ["Relaxed AgInTe₂: space group I-42d, 8 atoms in the primitive cell, 33.47 Å³ per atom, 5.93 g/cm³", "Neighbours: Ag has 4 Te at 2.78 Å [AgTe₄ tetrahedron]. In has 4 Te at 2.80 Å [InTe₄ tetrahedron]. Te has 2 Ag at 2.78 Å and 2 In at 2.80 Å.", "Formation energy: −0.335 eV per atom, from fcc Ag (space group Fm-3m), fcc In (space group Fm-3m, not its usual form) and trigonal Te (space group P3_121).", "Magnetism: no moments survive from a start with parallel spins.", "Band gap (r²SCAN+D3): 0.59 eV, direct, at Γ. Spin–orbit coupling, which is left out, may narrow or close this gap. In our tests on 257 tellurides, pooled over methods from PBE and r²SCAN to hybrids and G₀W₀, it took 0.2 eV off the gap in the median, and up to 0.6."]}, "run_times": {"this_calculation": ["r²SCAN+D3 single point, 3 runs (8 atoms): from 10 s (128 k-points) to 19 s (32 k-points, spin-polarised) on 4 vCPUs (AMD EPYC), summing to 41 s.", "r²SCAN+D3 relaxation (8 atoms, 75 k-points, 5 steps): 37 s on 4 vCPUs (AMD EPYC).", "r²SCAN+D3 single point with band energies, 2 runs (8 atoms, 5×5×5 k-mesh): 10 s (bands at 3 k-points) and 32 s (bands at 61 k-points) on 4 vCPUs (AMD EPYC).", "s-dftd3, D3 dispersion energies at several volumes (8 atoms): 1 s on 4 vCPUs (Intel Xeon).", "Together these used 8.1 vCPU-minutes."]}}